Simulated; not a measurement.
{"formula": "NbSbO4", "space_group": "Pnna", "property": "Mössbauer parameters", "of": {"nucleus": "121Sb"}, "method": {"name": "r²SCAN", "program": "dft", "known_error": "In our tests its isomer shifts missed 16 measured ones by 0.5 mm/s on average, and its quadrupole couplings missed 83 measured ones of various elements, three of them Sb's, by 10% in the median."}, "notes": ["The parameters are for atoms at rest. Velocities are for the γ ray of 37.13 keV. The coupling is eQVzz, for the ground level's tabulated quadrupole moment Q of −543 mb (Stone, IAEA, INDC(NDS)-0833, 2021).", "The isomer shift is against InSb, from the density at the nucleus by a straight line that is fitted to the measured shifts of 16 sites. In our tests that line put InSb itself at +0.47 mm/s, and not at zero. How well it ranks similar crystals hasn't been tested.", "Spin–orbit coupling is left out, which can move the gradients at and beside Sb. In our tests it moved some heavy elements' by next to nothing, and Bi's in Bi₂Se₃ by over half.", "The remaining notes are on the crystal's structure and ground state.", "The gap in r²SCAN is typically 20 to 30% too narrow, by our tests."], "values": {"sites": {"Sb": {"isomer_shift_mm_per_s": -5.43, "quadrupole_coupling_mm_per_s": 14.82, "Vzz_1e21_V_per_m2": -33.8, "asymmetry": 0.39, "Vzz_axis": "along c"}}}, "structure": {"cell": {"a": 5.585, "b": 11.889, "c": 4.994}, "sites": [["Nb", "4d", 0.1358, 0.25, 0.25], ["Sb", "4c", 0.25, 0, 0.6929], ["O", "8e", 0.0792, 0.0949, 0.4175], ["O", "8e", 0.1537, 0.6991, 0.5078]], "relaxed_in": "r²SCAN", "starting_structure": "a calculated one from the Materials Project"}, "ground_state": {"method": "r²SCAN", "program": "dft", "energy_above_hull_meV_per_atom": 0, "magnetic_order": "none"}, "notes_on_the_results": {"notes": ["By Löwdin's projections, Sb's valence shell holds 1.74 s and 1.78 p electrons, of which the p orbital along the axis of Vzz holds 0.79 electrons, and the two across it 0.50 each on average. These counts move charge from anions to cations, so they compare only between sites with like neighbours, and to about 0.03 electron. In our tests such counts followed large changes of a gradient, but not always those of about 10%. In a few test crystals an s electron was worth about −19 mm/s of shift, and a p electron +1."]}, "run_times": {"this_property": ["r²SCAN single point with electric field gradients (24 atoms, 120 k-points): 7 s on 16 vCPUs (AMD EPYC).", "r²SCAN single point (24 atoms, 120 k-points): 12 s on 16 vCPUs (AMD EPYC).", "Together these used 5.1 vCPU-minutes."]}}